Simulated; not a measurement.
{"formula": "NaHgSb", "space_group": "P6_3mc", "property": "relaxed structure and formation energy", "method": {"name": "r²SCAN+rVV10", "program": "our DFT code"}, "notes": ["A learned potential took the relaxation's first steps, and DFT finished it. No distortion of lower symmetry was looked for, except any that an order of spins or orbitals brings, so the crystal may be unstable against one.", "The values with spin–orbit coupling rest on a further run, with no atom moved. All the others leave it out. In our tests on six compounds, our DFT code and VASP differed by 0.01 eV per atom on average in the coupling's effect on the formation energy.", "The hull is built from a list of measured and predicted phases of these elements, in the same method. Most of those were relaxed by a learned potential and then loosely by DFT, which in a few left the potential's cell as it was.", "The states at the Fermi level are averaged over about 0.1 eV.", "The formation energy is relative to bcc Na, solid Hg and rhombohedral Sb."], "values": {"formation_energy_eV_per_atom": -0.343, "energy_above_hull_meV_per_atom": 0, "cohesive_energy_eV_per_atom": 1.9, "band_gap_eV": 0.0, "states_at_fermi_level_per_eV_per_atom": 0.04, "unenhanced_sommerfeld_coefficient_mJ_per_K2_per_mol_of_atoms": 0.09, "density_g_per_cm3": 7.47, "volume_Å3_per_atom": 25.61, "magnetic_order": "none", "formation_energy_with_spin_orbit_eV_per_atom": -0.369, "band_gap_with_spin_orbit_eV": 0.0, "states_at_fermi_level_with_spin_orbit_per_eV_per_atom": 0.04, "dimensions_of_bonding": 3, "is_polar": true, "nearest_neighbours_Å": {"Hg–Sb": 2.89, "Na–Hg": 3.1}, "neighbours": {"Na": "6 Hg (3 at 3.10 and 3 at 3.71 Å), 6 Sb (3 at 3.21 and 3 at 3.56 Å) and 2 Na at 3.87 Å", "Hg": "4 Sb (3 at 2.89 and 1 at 3.02 Å) and 6 Na (3 at 3.10 and 3 at 3.71 Å)", "Sb": "4 Hg (3 at 2.89 and 1 at 3.02 Å) and 6 Na (3 at 3.21 and 3 at 3.56 Å)"}, "lowest_mixture_of_other_formulas": [{"formula": "Na3Hg4Sb2", "space_group": "C2/m", "share_of_atoms": 0.75, "formation_energy_eV_per_atom": -0.309, "structure_is_from": "Alexandria"}, {"formula": "NaSb", "space_group": "P2_1/c", "share_of_atoms": 0.167, "formation_energy_eV_per_atom": -0.437, "structure_is_from": "the Materials Project"}, {"formula": "Sb", "share_of_atoms": 0.083}], "energy_above_that_mixture_meV_per_atom": -38}, "structure": {"cell": {"a": 4.789, "c": 7.734}, "sites": [["Na", "2a", 0, 0, 0], ["Hg", "2b", "1/3", "2/3", 0.18], ["Sb", "2b", "1/3", "2/3", 0.7892]], "relaxed_in": "r²SCAN+rVV10", "before_relaxation": {"source": "a calculated one from the Open Quantum Materials Database", "space_group": "P6_3mc", "cell": {"a": 4.861, "c": 7.867}, "sites": [["Na", "2a", 0, 0, 0], ["Hg", "2b", "1/3", "2/3", 0.1823], ["Sb", "2b", "1/3", "2/3", 0.7913]]}}, "notes_on_the_results": {"notes": ["Only estimates put some other structures of this formula higher, so one may still be lower. They rest partly on a stored DFT result in our DFT code's r²SCAN, shifted by a fit to the scale of our DFT code's r²SCAN+rVV10, and partly on structures that a learned potential relaxed, and DFT didn't. The nearest are in space groups Pnma, P6_3/mmc and P4/nmm, and are estimated to lie about 40, 60 and 95 meV per atom higher.", "The relaxed crystal is itself among the listed phases, one from OQMD.", "No lower state came from starting with parallel spins.", "It has no gap, as the valence and conduction bands overlap, by at least 0.25 eV.", "With spin–orbit coupling it has no gap, as the valence and conduction bands overlap by at least 0.03 eV. Without it there is none, as they overlap by at least 0.25 eV. The two overlaps come from different k-points, so a change in them needn't all be the coupling's."], "on_the_method": {"known_error": "On compounds with a large volume per atom in our tests, it missed measured formation enthalpies by 0.06 eV per atom and volumes by 1.7% on average. Its competing phases and elements may have used any of our builds. Put on one zero, their energies agreed within 0.13 meV per atom in nine of ten, but about one magnetic run in fifty ended in another state."}}, "run_times": {"relaxation_and_ground_state": ["The learned potential PET-MAD, first guess at the structure, which DFT may not use (6 atoms): 14 s on 4 vCPUs (AMD EPYC).", "Our DFT code, r²SCAN+rVV10 single point, 5 runs (6 atoms): from 9 s (320 k-points, light settings) to 26 s (847 k-points) on 4 vCPUs (Intel Xeon), summing to 89 s.", "Our DFT code, r²SCAN+rVV10 relaxation (6 atoms, 320 k-points, 5 steps): 34 s on 4 vCPUs (Intel Xeon).", "Our DFT code, r²SCAN+rVV10 single point with band energies, 3 runs (6 atoms, 320 k-points): from 19 s (bands at 23 k-points) to 44 s (bands at 138 k-points) on 4 vCPUs (Intel Xeon), summing to 87 s.", "Our DFT code, r²SCAN+rVV10 single point with band energies (6 atoms, 320 k-points, bands at 358 k-points): 13 s on 16 vCPUs (Intel Xeon).", "Our DFT code, r²SCAN+rVV10 single point with density of states (6 atoms, 144 k-points, 1,152-point k-mesh for the density of states): 17 s on 4 vCPUs (Intel Xeon).", "Our DFT code, r²SCAN+rVV10+SOC single point with density of states (6 atoms, 144 k-points, 1,152-point k-mesh for the density of states): 92 s on 16 vCPUs (Intel Xeon).", "Our DFT code, r²SCAN+rVV10+SOC single point with band energies (6 atoms, 144 k-points, bands at 11 k-points): 11 s on 16 vCPUs (Intel Xeon).", "Together these used 47 vCPU-minutes."]}}